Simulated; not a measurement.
{"formula": "FeSe2", "space_group": "Pa-3", "property": "point defect", "of": {"defect": "Sb on Se's site"}, "method": {"name": "HSE06 supercell at one k-point, with the atoms held where r²SCAN left them after a search in PBEsol, and corrected for its size", "program": "VASP 6.6.1, with our DFT code for the band gap and the permittivities, and pydefect 0.10.1 for the correction"}, "notes": ["Charges from +1 to −1 were calculated, in a supercell of 48 atoms whose images lie 10.0 Å apart. There, at one mean-value k-point, away from Γ, VASP relaxed eight defect structures with PBEsol, and then, with r²SCAN, the best at each charge that the defect held. A relaxation stops, often at its first step in the second functional, once it is predicted to gain under 4 meV more in the first or 8 meV in the second, and that gain is counted. One that runs out of steps may have up to 50 meV left. The size correction (after Kumagai and Oba) uses a static permittivity of 21, from our DFT code's perturbation theory with r²SCAN. That functional gives this crystal a direct gap of only 0.47 eV, so the permittivity is a rough one, from a coarse k-mesh that avoids the points of high symmetry.", "Only the nearest neighbours are listed, so longer bonds may be left out.", "HSE06 may make the gap of a non-magnetic compound of Fe far too wide, as it does pyrite's by over 1 eV, so levels may lie nearer one edge or both than is given.", "The remaining notes are on the crystal's structure and ground state.", "A real form can lie above another if it is made at high pressure or temperature. DFT can also misrank two forms, as r²SCAN puts rutile above anatase, and hcp Co above bcc."], "caution": "Some of these results are doubtful; see the notes after them.", "values": {"host_band_gap_eV": 1.58}, "structure": {"cell": {"a": 5.771}, "sites": [["Fe", "4a", 0, 0, 0], ["Se", "8c", 0.3775, 0.3775, 0.3775]], "relaxed_in": "r²SCAN", "starting_structure": "a calculated one from the Materials Project"}, "ground_state": {"method": "r²SCAN", "program": "our DFT code", "energy_above_hull_meV_per_atom": 52, "magnetic_order": "none"}, "notes_on_the_results": {"notes": ["VASP then ran HSE06 on two of the defect's structures and on the perfect cell, with the atoms held. Those are the states that were stable in r²SCAN or might become so, and the hybrid hasn't tested any other charge. The valence-band top is the perfect cell's highest level, moved by r²SCAN's step from its k-point to the true top, and the gap of 1.6 eV is HSE06's by our DFT code.", "As the Fermi level rises through the gap, the defect's charge goes from 0 to −1. (0/−1) lies 1.38 eV above the valence-band top and 0.20 eV below the conduction-band bottom. No positive state was found to be stable in the gap.", "Counting from the valence-band top, the study from r²SCAN's energies, in the same gap, has (0/−1) at 1.16 eV.", "At a charge of −1, it has 3 Fe at 2.48 Å and 1 Se at 2.58 Å, where Se had 3 Fe at 2.40 Å and 1 Se at 2.45 Å. At a charge of 0, with one unpaired electron and 67% of the atoms' spin on one Fe, it has 3 Fe at 2.47 Å and 1 Se at 2.62 Å, where Se had 3 Fe at 2.40 Å and 1 Se at 2.45 Å.", "At a charge of 0, HSE06 leaves a force of 0.8 eV/Å, net of any in the perfect cell, on an atom, so that state might gain up to some tenths of an eV by relaxing.", "The remaining notes are on the crystal's structure and ground state.", "Another structure of this formula, a measured one (COD 9017436) in space group Pnnm, lies 31 meV per atom below the crystal.", "In r²SCAN, a gap as narrow as this crystal's is often half the real one, or less."], "on_the_method": {"known_error": "Only two deep acceptors' levels were checked, which were 0.06 and 0.13 eV deeper than measured."}}, "run_times": {"this_property": ["Our DFT code, r²SCAN single point (12 atoms, 54 k-points): 8 s on 4 vCPUs (Intel Xeon).", "Our DFT code, HSE06 single point with band energies (12 atoms, 5×5×5 k-mesh, bands at 1 k-point): 2.2 min on 16 vCPUs (Intel Xeon).", "Our DFT code, r²SCAN single point with band energies (12 atoms, 5×5×5 k-mesh, bands at 4 k-points): 4 s on 4 vCPUs (AMD EPYC).", "Our DFT code, r²SCAN DFPT permittivity and Born charges with their ground state (12 atoms, 54 k-points): 4.0 min on 4 vCPUs (AMD EPYC).", "Our DFT code, r²SCAN DFPT Γ-point phonons with their ground state (12 atoms, 54 k-points): 12 min on 16 vCPUs (Intel Xeon).", "pydefect, finite-size charge corrections, 8 runs: 2 to 3 s each on 4 vCPUs (AMD EPYC), summing to 17 s.", "Its runs, timed or not, include those on the perfect crystal, and the semilocal search for the defect's structures."]}}